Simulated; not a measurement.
{"formula": "Sc2SbSe", "space_group": "Pmmn", "property": "surface energy and work function", "of": {"face": "(0 0 1)", "termination": "Se, with 2 Sc at 1.10 Å beneath it as cut"}, "method": {"name": "r²SCAN on a slab", "program": "dft", "known_error": "In our r²SCAN tests, work functions were 0.2 eV too low on average and up to 0.7 (37 faces of 16 crystals), and five elements' mean surface energies within 21% of measurement; compounds' are untested."}, "notes": ["The surface stress is rough: in our test on one face of a metal, it went from 0.8 to 1.9 N/m with the mesh and the thickness.", "The cut breaks 15.0 Sc–Se (2.79 Å) bonds per nm², for the two new faces together.", "The slab is bare and stoichiometric. A learned potential (PET-OMat) chose its cut and starting positions, from which r²SCAN relaxed it. A reconstruction may have been missed, and no other thickness was tried.", "The values leave out spin–orbit coupling."], "caution": "The crystal's structure or ground state is in some doubt; see the notes after the results.", "structure": {"origin_choice": 2, "cell": {"a": 4.016, "b": 6.66, "c": 6.992}, "sites": [["Sc", "4e", 0.25, 0.0021, 0.2383], ["Sb", "2a", 0.25, 0.25, 0.5827], ["Se", "2b", 0.25, 0.75, 0.9197]], "relaxed_in": "r²SCAN", "starting_structure": "a calculated one from the Open Quantum Materials Database", "slab": {"atoms": 16, "thickness_A": 14.0, "surface_cell": {"a": 4.02, "b": 6.66, "gamma": 90.0}}}, "values": {"surface_energy_J_per_m2": 0.75, "work_function_eV": 3.65, "tensile_surface_stress_averaged_over_directions_N_per_m": -0.1, "outer_atoms_move_out_from_slab_middle_A": {"Se": -0.11}}, "ground_state": {"method": "r²SCAN", "program": "dft", "energy_above_hull_meV_per_atom": 33, "magnetic_order": "none"}, "notes_on_the_results": {"notes": ["The remaining notes are on the crystal's structure and ground state.", "The crystal lies 33 meV per atom above another structure of this formula, one built by analogy with a form of Sc₂SbS, in space group Pnma."]}, "run_times": {"this_property": ["The learned potential PET-OMat, first guess at the structure, which DFT may not use (8 atoms): 9 s on 4 vCPUs (AMD EPYC).", "The learned potential PET-OMat, screening and relaxations of candidate slabs, 3 runs (at most 112 atoms): from 33 s (1 face) to 3.2 min (14 faces) on 16 vCPUs (AMD EPYC), summing to 4.4 min.", "r²SCAN relaxation in a fixed cell, 2 runs (cell with vacuum): 34 s (16 atoms, 54 k-points, 4 steps) and 4.8 min (24 atoms, 36 k-points, 5 steps) on 4 vCPUs.", "r²SCAN relaxation in a fixed cell (24 atoms, 30 k-points, cell with vacuum, 4 steps): 4 s on one H100 GPU.", "r²SCAN single point, 5 runs: from 39 s (8 atoms, 1,176 k-points) to 3.2 min (24 atoms, 63 k-points, cell with vacuum) on 4 vCPUs, summing to 8.6 min.", "r²SCAN single point (24 atoms, 84 k-points, cell with vacuum): 35 s on 16 vCPUs (AMD EPYC).", "Together these used 2.3 vCPU-hours and 4 s of an H100.", "These runs were for 3 cuts of its faces together."]}}